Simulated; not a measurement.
{"formula": "RuTe2", "space_group": "Pnnm", "property": "Seebeck coefficient against doping and temperature", "of": {"carriers": "electrons"}, "method": {"name": "Boltzmann equation at a constant relaxation time, on HSE06's bands with spin–orbit coupling, as our own script fitted them to its levels and r²SCAN's", "program": "The DFT code and BoltzTraP2 26.3.1", "known_error": "In our tests on 16 doped crystals with gaps under 1 eV in r²SCAN, it missed 66 measured coefficients by 20 μV/K in the median, and nine in ten by under 70."}, "notes": ["BoltzTraP2 interpolated the bands from 424 k-points that symmetry leaves distinct, and misses further points near the edges by about 2 meV.", "Each mass is that of one parabolic band with as many electrons and the same conductivity or Seebeck coefficient. Those are of the electrons alone, and count the undoped crystal's own among them.", "The values without an axis are for grains of all orientations side by side.", "While one sign of carrier conducts, the coefficient depends on how the relaxation time changes with energy, and not on its length. The second set of values has scattering in proportion to the density of states, which in doped crystals missed measurements by more, nearly always falling short, and sometimes had the wrong sign.", "Doping only moves the Fermi level in the static crystal's bands, which is crude at 10²¹ per cm³. Phonon drag and polarons are left out, and whether the crystal can be so doped or so heated isn't calculated."], "caution": "Some of these results are doubtful; see the notes after them.", "values": {"net_doping_per_cm3": [1e+18, 1e+19, 1e+20, 1e+21], "seebeck_coefficient_microvolt_per_K": {"300 K": [-476, -286, -166, -102], "600 K": [-682, -487, -309, -163], "900 K": [-600, -571, -379, -200]}, "seebeck_coefficient_with_scattering_by_density_of_states_microvolt_per_K": {"300 K": [-391, -194, -36, -33], "600 K": [-513, -317, -141, -70], "900 K": [-134, -406, -227, -102]}, "seebeck_coefficient_by_axis_microvolt_per_K": {"a": {"300 K": [-467, -276, -152, -112], "600 K": [-680, -485, -310, -175], "900 K": [-582, -579, -389, -212]}, "b": {"300 K": [-471, -281, -163, -100], "600 K": [-677, -482, -304, -158], "900 K": [-657, -565, -373, -193]}, "c": {"300 K": [-497, -308, -186, -93], "600 K": [-692, -496, -312, -156], "900 K": [-552, -567, -375, -192]}}, "conductivity_over_relaxation_time_1e18_per_ohm_m_s": {"300 K": [0.038, 0.37, 3.1, 32], "600 K": [0.033, 0.32, 3.2, 32], "900 K": [0.036, 0.31, 3.0, 30]}, "conductivity_over_relaxation_time_by_axis_1e18_per_ohm_m_s": {"a": {"300 K": [0.042, 0.41, 3.2, 31], "600 K": [0.033, 0.33, 3.2, 32], "900 K": [0.039, 0.32, 3.2, 32]}, "b": {"300 K": [0.045, 0.44, 3.6, 37], "600 K": [0.037, 0.37, 3.6, 35], "900 K": [0.038, 0.34, 3.3, 32]}, "c": {"300 K": [0.027, 0.27, 2.6, 29], "600 K": [0.027, 0.27, 2.7, 28], "900 K": [0.032, 0.26, 2.6, 25]}}, "undoped_seebeck_coefficient_microvolt_per_K": {"600 K": 302, "900 K": 156}, "undoped_seebeck_coefficient_with_scattering_by_density_of_states_microvolt_per_K": {"600 K": 644, "900 K": 485}, "undoped_seebeck_coefficient_by_axis_microvolt_per_K": {"a": {"600 K": 391, "900 K": 207}, "b": {"600 K": 1, "900 K": -33}, "c": {"600 K": 427, "900 K": 247}}, "undoped_conductivity_over_relaxation_time_1e18_per_ohm_m_s": {"600 K": 0.00047, "900 K": 0.023}, "undoped_conductivity_over_relaxation_time_by_axis_1e18_per_ohm_m_s": {"a": {"600 K": 0.00056, "900 K": 0.027}, "b": {"600 K": 0.00037, "900 K": 0.019}, "c": {"600 K": 0.00049, "900 K": 0.024}}, "undoped_carriers_of_each_sign_per_cm3": {"600 K": 4700000000000000.0, "900 K": 2.6e+17}, "fermi_level_above_the_conduction_band_bottom_eV": {"300 K": [-0.08, -0.01, 0.07, 0.21], "600 K": [-0.23, -0.11, 0.01, 0.18], "900 K": [-0.43, -0.25, -0.07, 0.14]}, "conductivity_mass_in_electron_masses": {"300 K": [0.74, 0.76, 0.89, 0.87], "600 K": [0.87, 0.87, 0.89, 0.89], "900 K": [0.92, 0.92, 0.93, 0.95]}, "seebeck_mass_in_electron_masses": {"300 K": [0.87, 0.91, 1.5, 3.7], "600 K": [2.2, 2.2, 2.5, 3.5], "900 K": [2.9, 2.9, 2.9, 3.2]}, "highest_power_factor_over_relaxation_time_1e10_W_per_m_K2_s": {"300 K": 33, "600 K": 84, "900 K": 120}, "doping_at_that_power_factor_per_cm3": {"300 K": 1e+21, "600 K": 1e+21, "900 K": 1e+21}, "seebeck_coefficient_at_that_power_factor_microvolt_per_K": {"300 K": -102, "600 K": -163, "900 K": -200}, "gap_of_these_bands_eV": 0.97}, "structure": {"cell": {"a": 5.334, "b": 6.441, "c": 4.039}, "sites": [["Ru", "2a", 0, 0, 0], ["Te", "4g", 0.2196, 0.3671, 0]], "relaxed_in": "r²SCAN", "starting_structure": "a measured one from the Crystallography Open Database"}, "ground_state": {"method": "r²SCAN", "program": "dft", "energy_above_hull_meV_per_atom": 0, "magnetic_order": "none"}, "notes_on_the_results": {"notes": ["The bands are r²SCAN's, corrected by a fit to HSE06's own levels at 58 k-points. Near the edges the fit misses a point that is left out of it by about 16 meV, on average.", "The bands have a gap of 0.97 eV, against a gap of 0.46 eV in r²SCAN with spin–orbit coupling. HSE06 was made self-consistent on a thin k-mesh, which can widen a narrow gap by about 0.05 eV.", "Within 0.3 eV of their bottom, the conduction bands have minima at the zone-boundary point k = (0, 0.5, 0.5) (one valley), at a point near k = (0, 0.35, 0) (2 valleys, 0.09 eV higher), at the zone-boundary point k = (0, 0.5, 0.5) (one valley, 0.12 eV higher) and at a point near k = (0.47, 0, 0.23) (2 valleys, shared by 2 bands, 0.22 eV higher). Here k is in the reciprocal axes of the conventional cell. Valleys with a barrier of under 15 meV between them count as one.", "The undoped crystal's own electrons and holes change the coefficient by 10 μV/K or more up to 10¹⁸ per cm³ at 900 K, and the second set's often at heavier doping and lower temperature too. Those values hang on the gap, and on giving electrons and holes the same relaxation time.", "The undoped values hang on the gap, and the coefficient above all on the assumption that electrons and holes have the same relaxation time. At 600 K they hold only for a perfect crystal, since a real one's defects can outnumber so few carriers. At 300 K the gap is too wide for the sums to give them.", "The highest power factor is sought among the dopings of 10¹⁷ to 10²¹ per cm³ that give the coefficient the carriers' own sign, and leave the Fermi level within 0.5 eV of the gap. At 300, 600 and 900 K it is still rising at one of those limits.", "The remaining notes are on the crystal's structure and ground state.", "Without spin–orbit coupling, a narrow gap in r²SCAN of a compound of Sb, Te, Hg or Tl can be too wide as well as too narrow."]}, "run_times": {"this_property": ["r²SCAN+SOC single point with band energies, 7 runs (6 atoms, 144 k-points): from 11 s (bands at 60 k-points) to 22 s (bands at 95 k-points) on 16 vCPUs (AMD EPYC), summing to 1.8 min.", "r²SCAN+SOC single point with band energies (6 atoms, 144 k-points, bands at 12 k-points): 26 s on 4 vCPUs (AMD EPYC).", "Gaussian-process model of a hybrid's correction to the bands, 4 runs: 1 to 2 s each on 4 vCPUs (AMD EPYC), summing to 6 s.", "HSE06+SOC single point with band energies, 3 runs (6 atoms, 36 k-points, light settings): from 54 s (bands at 14 k-points) to 69 s (bands at 18 k-points) on 16 vCPUs (AMD EPYC), summing to 3.1 min.", "BoltzTraP2, band interpolation and Boltzmann transport (6 atoms, 6 bands, 424 irreducible k-points): 6 s on 4 vCPUs (AMD EPYC).", "BoltzTraP2, band interpolation and search for valleys (6 atoms, 6 bands, 424 irreducible k-points): 4 s on 4 vCPUs (AMD EPYC).", "Together these used 81 vCPU-minutes."]}}